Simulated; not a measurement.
{"formula": "Zr2Co2Ge2C", "space_group": "C2/m", "property": "magnetic moments under pressure", "method": {"name": "r²SCAN, from cells of slightly less and more volume with the shape and atoms relaxed, at 0 K", "program": "dft", "known_error": "In our tests of r²SCAN on three strongly magnetic metals, the net moment's fall with pressure was within 12% of the measured one in two of them, but three times too small in YFe₂, and in 29 crystals whose d ln m/d ln V was 1 or more, another meta-GGA found no magnetic order in half, and typically differed by a factor of two in the rest."}, "notes": ["The remaining notes are on the crystal's structure and ground state.", "r²SCAN puts the magnetic metals Cr, Fe and Co too low in energy beside many of their compounds, so one that has been made can seem unstable, most of all where that element is among its competing phases.", "r²SCAN can give a metal moments that are too large, or that the real one lacks, and can choose the wrong order."], "structure": {"cell": {"a": 10.371, "b": 3.712, "c": 6.493, "beta": 126.88}, "sites": [["Zr", "4i", 0.4413, 0, 0.715], ["Co", "4i", 0.2, 0, 0.089], ["Ge", "4i", 0.1535, 0, 0.6843], ["C", "2a", 0, 0, 0]], "relaxed_in": "r²SCAN", "starting_structure": "a calculated one from the Alexandria database"}, "values": {"log_moment_slope_with_log_volume": 2.08, "hydrostatic_bulk_modulus_GPa": 166}, "ground_state": {"method": "r²SCAN", "program": "dft", "energy_above_hull_meV_per_atom": 64, "magnetic_order": "ferromagnetic"}, "notes_on_the_results": {"notes": ["With 2% less and more volume (steps of 0.02 in ln V), and the shape and atoms relaxed, in the same magnetic order, the pressure changes by +3.48 and −3.16 GPa, which is a bulk modulus of 166 GPa. Each 1% of volume changes a by 0.40%, b by 0.22% and c by 0.39%, and the angles too.", "The integral of the spin density's size, which is 0.36 μB per atom, changes by −4.09% when squeezed and by +4.22% when stretched, so d ln m/d ln V is 2.08. The net moment changes by −0.079 and +0.082 μB per formula unit."]}, "run_times": {"this_property": ["r²SCAN relaxation in a fixed cell, 7 runs (7 atoms, 864 k-points, spin-polarised): from 37 s (1 step) to 82 s (4 steps) on 16 vCPUs (Intel Xeon), summing to 5.9 min."]}}